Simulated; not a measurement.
{"formula": "CrAs", "space_group": "Pnma", "property": "the elastic constants, and the bulk, shear and Young's moduli", "method": {"name": "small strains, starting from the crystal as relaxed in BEEF-vdW", "program": "VASP 6.6.1", "run_in": "BEEF-vdW", "as_run": ["VASP strained the relaxed crystal, in BEEF-vdW."], "in_general": "The cell is strained slightly along each independent direction, its atoms are relaxed, and the elastic constants are read from the stresses, in the ground state's own method and magnetic order. The moduli are Hill's means for a dense polycrystal at 0 K. They say how a perfect crystal gives at first, and nothing of when it yields or breaks. Our DFT code, VASP or ABINIT gives the forces and stresses, and our own scripts fit the constants to them. Outside our DFT code they also relax the atoms, and they correct VASP's stress for its cutoff."}, "notes": ["VASP strained the relaxed crystal, in BEEF-vdW."], "values": {"bulk_modulus_in_GPa": 69, "shear_modulus_in_GPa": 60, "Young's_modulus_in_GPa": 140}, "structure": {"cell": {"a": 5.683, "b": 3.69, "c": 6.244}, "sites": [["Cr", "4c", 0.0046, 0.25, 0.2187], ["As", "4c", 0.2163, 0.25, 0.5862]], "relaxed_in": "BEEF-vdW", "starting_structure": "a measured one from the Crystallography Open Database"}, "notes_on_the_results": {"notes": ["Elastic constants in GPa (atoms relaxed under strains of about 2%, x along a and y in the plane of a and b, averaged over magnetic domains): C₁₁ = 127, C₁₂ = 44.2, C₁₃ = 40.6, C₂₂ = 133, C₂₃ = 36.0, C₃₃ = 125, C₄₄ = 44.7, C₅₅ = 94.7, C₆₆ = 94.3.", "A polycrystal, by Hill's mean: bulk modulus 69.5 GPa, shear modulus 60.2 GPa, Young's modulus 140 GPa, Poisson's ratio 0.16."]}, "run_times": {"this_calculation": ["The learned potential PET-OMat, finite-difference Hessian to precondition DFT's relaxation, 9 runs (16 atoms): 10 to 19 s each on 4 vCPUs (Intel Xeon), summing to 2.0 min.", "VASP, BEEF-vdW relaxation in a fixed cell for the elastic constants, 9 runs (16 atoms, 504 k-points, spin-polarised): from 48 min (3 steps) to 3.6 h (6 steps) on 32 vCPUs, summing to 21 h.", "Together these used 681 vCPU-hours."]}}